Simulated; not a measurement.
{"formula": "TlCuAmSe3", "space_group": "Cmcm", "property": "Bader charges", "method": {"name": "r²SCAN+rVV10, with Bader's analysis of the density", "program": "our DFT code", "known_error": "In our tests on over 100 crystals, our DFT code's and VASP's mean charges of an element differed by 0.01 e in the median, and by about 0.3 e at most, in perchlorates, where our DFT code's match a calculation with all the electrons."}, "notes": ["A Bader charge is not an oxidation state: in a salt it's usually smaller, and in an alloy it also counts how the atoms share the space.", "Our own script averages the atoms' charges, and gives any maximum of the density on a bond between two like atoms of a non-metal or metalloid to those atoms.", "Electrons between the atoms, as in an electride, count as an atom's unless the density has a maximum there.", "The values leave out spin–orbit coupling.", "The remaining notes are on the crystal's structure and ground state.", "Nearly all the compounds of Am from which the hull is built are copies of like elements' compounds, so a missing competing phase is likelier than usual.", "A partly filled 5f shell has several states in r²SCAN, and a calculation can end in one that is up to 0.1 eV per atom above the lowest, with another gap and another ranking of the magnetic orders. In our tests against measurement, r²SCAN bound trivalent americium too weakly, by about 0.8 eV for each Am atom, and tetravalent by 0.4. So it can make americium divalent where it really isn't.", "The ground state's moments on americium are the spins alone, without the orbital moments that spin–orbit coupling brings. In trivalent americium, the usual kind, the orbital moment cancels the spin, so americium may really have no moment.", "r²SCAN puts the filled 5f levels of americium too high and the empty ones too low, which can close a gap.", "r²SCAN+rVV10 can give a metal moments that are too large, or that the real one lacks, and can choose the wrong order."], "caution": "The crystal's structure or ground state is in some doubt; see the notes after the results.", "values": {"mean_charges_e": {"Tl": 0.62, "Cu": 0.37, "Am": 1.6, "Se": -0.87}, "mean_basin_volumes_Å3": {"Tl": 28.9, "Cu": 14.0, "Am": 19.8, "Se": 30.3}}, "structure": {"cell": {"a": 4.074, "b": 14.071, "c": 10.715}, "sites": [["Tl", "4c", 0, 0.2522, 0.25], ["Cu", "4c", 0, 0.5361, 0.25], ["Am", "4a", 0, 0, 0], ["Se", "4c", 0, 0.9344, 0.25], ["Se", "8f", 0, 0.3672, 0.5652]], "relaxed_in": "r²SCAN+rVV10", "starting_structure": "a guess, made by putting other elements into another crystal's structure, with its cell estimated from like compounds, by learned potentials and a fit to DFT's volumes"}, "ground_state": {"method": "r²SCAN+rVV10", "program": "our DFT code", "energy_above_hull_meV_per_atom": 23, "magnetic_order": "antiferromagnetic", "kind_of_order_is_decided_in_this_method": false}, "notes_on_the_results": {"notes": ["The remaining notes are on the crystal's structure and ground state.", "The magnetic order is undecided, since the lowest states are too close to rank with confidence."]}, "run_times": {"this_property": ["Our DFT code, r²SCAN+rVV10 single point with Bader charges (24 atoms, 144 k-points, spin-polarised): 85 s on 16 vCPUs (AMD EPYC)."]}}